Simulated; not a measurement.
{"formula": "NiSi3P3", "space_group": "P2_1", "property": "electric field gradients and quadrupole couplings", "method": {"name": "r²SCAN", "program": "our DFT code", "known_error": "In our tests on 74 crystals, 83 quadrupole couplings of various elements lay typically 10% from the measured ones, and within 25% four times in five, though small ones can be far off."}, "notes": ["The gradients are for atoms at rest. Vzz is the tensor's principal value of largest size. A coupling is the size of eQVzz/h, for the isotope's tabulated quadrupole moment Q (Stone, IAEA, INDC(NDS)-0833, 2021). A site's number counts its element's sites in the structure's order."], "caution": "Some of these results are doubtful; see the notes after them.", "values": {"sites": {"Ni1": {"Vzz_1e21_V_per_m2": 3.24, "asymmetry": 0.96, "Vzz_axis": "towards a neighbouring Si", "isotope": "61Ni", "quadrupole_coupling_size_MHz": 12.7, "highest_NQR_line_MHz": 7.26}, "Ni2": {"Vzz_1e21_V_per_m2": -3.15, "asymmetry": 0.8, "Vzz_axis": "at 67° to its shortest bond (to P)", "isotope": "61Ni", "quadrupole_coupling_size_MHz": 12.3, "highest_NQR_line_MHz": 6.79}, "Si1": {"Vzz_1e21_V_per_m2": -1.32, "asymmetry": 0.52}, "Si2": {"Vzz_1e21_V_per_m2": 3.1, "asymmetry": 0.56}, "Si3": {"Vzz_1e21_V_per_m2": -3.78, "asymmetry": 0.26}, "Si4": {"Vzz_1e21_V_per_m2": -3.93, "asymmetry": 0.36}, "Si5": {"Vzz_1e21_V_per_m2": -2.77, "asymmetry": 0.46}, "Si6": {"Vzz_1e21_V_per_m2": -2.78, "asymmetry": 0.79}, "P1": {"Vzz_1e21_V_per_m2": -2.82, "asymmetry": 0.73}, "P2": {"Vzz_1e21_V_per_m2": -2.75, "asymmetry": 0.69}, "P3": {"Vzz_1e21_V_per_m2": -2.49, "asymmetry": 0.65}, "P4": {"Vzz_1e21_V_per_m2": -3.17, "asymmetry": 0.44}, "P5": {"Vzz_1e21_V_per_m2": 2.14, "asymmetry": 0.79}, "P6": {"Vzz_1e21_V_per_m2": -0.86, "asymmetry": 0.55}}}, "structure": {"cell": {"a": 5.89, "b": 5.874, "c": 12.852, "beta": 90.16}, "sites": [["Ni", "2a", 0.0014, 0, 0.3776], ["Ni", "2a", 0.4828, 0.0605, 0.8836], ["Si", "2a", 0.0628, 0.5094, 0.9298], ["Si", "2a", 0.0915, 0.3738, 0.4533], ["Si", "2a", 0.1679, 0.4855, 0.1818], ["Si", "2a", 0.3582, 0.9632, 0.4302], ["Si", "2a", 0.3743, 0.9665, 0.7196], ["Si", "2a", 0.4711, 0.9319, 0.1737], ["P", "2a", 0.027, 0.1157, 0.6763], ["P", "2a", 0.1183, 0.1229, 0.9257], ["P", "2a", 0.1298, 0.0991, 0.2149], ["P", "2a", 0.3565, 0.5814, 0.6795], ["P", "2a", 0.4052, 0.6737, 0.9503], ["P", "2a", 0.4396, 0.5706, 0.4279]], "relaxed_in": "r²SCAN", "starting_structure": "a guess, made by putting other elements into another crystal's structure, and relaxing or resizing it with learned potentials"}, "ground_state": {"method": "r²SCAN", "program": "our DFT code", "energy_above_hull_meV_per_atom": 76, "magnetic_order": "none"}, "notes_on_the_results": {"notes": ["By Löwdin's projections, Ni1's d orbitals hold 8.82 electrons, and dxy + dx²−y² − (dxz + dyz)/2 − dz² is +0.12, with z along the axis of Vzz; Ni2's d orbitals hold 8.81 electrons, and dxy + dx²−y² − (dxz + dyz)/2 − dz² is −0.12, with z along the axis of Vzz. These counts move charge from anions to cations, so they compare only between sites with like neighbours, and to about 0.03 electron. A positive imbalance makes Vzz more positive, but uneven p orbitals, which aren't counted, often outweigh it.", "The gradient at Ni1 and Ni2 is less sure than the known error says. In our repeats of gradients over 0.3 × 10²¹ V/m² that passed our other checks, our DFT code's and VASP's sizes differed by over a quarter at 17 of 48 sites of Ni and 12 of 44 of Ir, against 4% of all others.", "At Si1, Si2, Si3, Si4, Si5, Si6, P1, P2, P3, P4, P5 and P6, a coarser mesh of k-points may change the gradient by up to a quarter, or by 0.04 × 10²¹ V/m² where it is small.", "Where the asymmetry is near 1, Vzz's sign and axis say little.", "The remaining notes are on the crystal's structure and ground state.", "The ground state's Fermi level lies about 0.5 eV above a gap of about 1.0 eV, with 4 electrons between them for every 28 atoms."]}, "run_times": {"this_property": ["Our DFT code, r²SCAN single point with electric field gradients, 2 runs (28 atoms): 29 s (120 k-points) and 51 s (252 k-points) on 16 vCPUs (AMD EPYC).", "Our DFT code, r²SCAN single point (28 atoms, 196 k-points): 66 s on 16 vCPUs (AMD EPYC).", "Together these used 39 vCPU-minutes."]}}